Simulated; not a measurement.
{"material": "amorphous Ge₀.₉Ta₀.₁O₂.₀₅ on GaN", "family": "amorphous insulators on GaN and silicon carbide", "design": {"channel": "GaN", "host": "Ge", "guest": "Ta", "share": 0.1, "nitrogen": 0}, "what": "one cell of amorphous Ge₀.₉Ta₀.₁O₂.₀₅", "formula": "Ta4Ge33O76", "method": "Quenched from the melt with the learned potential PET-MAD, which also gave the vibrations, and relaxed with its cell in r²SCAN (our DFT code). The gap with vibrations is from one snapshot, so its difference from the gap at rest is noisy. A gap is at Γ. It passes over one filled level for every 20 anions, and up to as many empty ones that are spread over fewer than ten atoms. The optical permittivity is from r²SCAN in VASP.", "check_against_measurements": {"summary": "Barriers for holes were compared with 18 photoemission values from three groups, mostly of simple oxides on GaN. A change of insulator within one group's values was 0.63 eV off, against 1.03 eV for predicting no change, but among the metal oxides alone it was hardly better than predicting no change. Barriers for electrons failed the same check (1.6 eV off, no better than no change), and oxynitrides, the interface's own dipole and the other properties are unchecked.", "properties": {"barrier for holes": {"bar": "missed, with an error in a change of 0.63 eV, where 0.5 was allowed and predicting no change gives 1.03", "least_change_taken_as_resolved": "0.65 eV"}}, "failed": {"barrier for electrons": "an error in a change of 1.63 eV, against a bar of 0.50 and 1.60 for predicting no change"}}, "known_limit": "Against 12 measured cases on GaN and SiC, ten of this method's conduction edges were within about 0.8 eV, as often high as low. MgO's was about 3 eV too low, and that of an oxide of Al and Ti 1.5 eV too high. So a change in the barrier for electrons between insulators was no better than predicting none.", "caveats": ["By our own rule, a cell is partly crystallised if its cations' strongest Bragg peak is over half a perfect crystal's. Glassy ones have 0.15 to 0.4 of it, and some lie between.", "The hybrid's gaps of these glasses can miss those of real films by about 2 eV either way. Silica's is 9.9 eV against a measured 8.9 (Afanas'ev and Stesmans, 2000), and MgO's barriers on GaN are 2.3 eV for holes and 0.1 for electrons, against a measured 1.2 and 2.8 (Supardan and colleagues, 2019)."], "quench_ps": 14.4, "partly_crystallised": false, "density_g_cm3": 4.018, "optical_permittivity_zz": 2.714, "gap_ev": {"r2scan": 3.737, "hse06": 4.907, "dielectric_dependent_pbe0": 6.903, "dielectric_dependent_pbe0_with_vibrations": 6.695}, "cations": {"Ge": {"anions_around": 4.061, "median_bond_angstrom": 1.749}, "Ta": {"anions_around": 5.5, "median_bond_angstrom": 1.919}}, "largest_force_left_ev_angstrom": 0.039, "structure_from_learned_potential": {"lattice_angstrom": [[12.14, 0.0, 0.0], [0.0, 12.14, 0.0], [0.0, 0.0, 12.14]], "sites_fractional": [["O", 0.164, 0.2013, 0.8547], ["O", 0.661, 0.5942, 0.4951], ["O", 0.1856, 0.7569, 0.6777], ["Ge", 0.1601, 0.3076, 0.5603], ["O", 0.0648, 0.2512, 0.6495], ["Ta", 0.1264, 0.2163, 0.2065], ["Ge", 0.4559, 0.7235, 0.0219], ["O", 0.6291, 0.8123, 0.3335], ["O", 0.4359, 0.1623, 0.8411], ["O", 0.1564, 0.1199, 0.0838], ["O", 0.0407, 0.5327, 0.3076], ["O", 0.7203, 0.7229, 0.011], ["O", 0.6508, 0.0768, 0.4358], ["O", 0.0584, 0.6738, 0.4794], ["O", 0.0148, 0.4041, 0.869], ["Ge", 0.6321, 0.5532, 0.3603], ["Ge", 0.0602, 0.1611, 0.7642], ["Ta", 0.6997, 0.6567, 0.866], ["O", 0.275, 0.362, 0.6277], ["Ge", 0.0818, 0.4205, 0.9932], ["O", 0.2812, 0.8182, 0.4799], ["Ge", 0.821, 0.3471, 0.5619], ["Ge", 0.236, 0.1392, 0.9646], ["Ge", 0.3068, 0.1582, 0.3903], ["O", 0.8582, 0.4188, 0.2311], ["O", 0.6716, 0.588, 0.7251], ["O", 0.4057, 0.8305, 0.2902], ["O", 0.3464, 0.6323, 0.032], ["Ge", 0.3664, 0.9068, 0.4054], ["O", 0.1306, 0.8424, 0.963], ["O", 0.6479, 0.0483, 0.8473], ["O", 0.1115, 0.4269, 0.4904], ["Ge", 0.5169, 0.7436, 0.2715], ["O", 0.2681, 0.2309, 0.2706], ["O", 0.4883, 0.4952, 0.6201], ["O", 0.6633, 0.3645, 0.1184], ["Ta", 0.0941, 0.8405, 0.1135], ["O", 0.8721, 0.3808, 0.692], ["Ge", 0.1098, 0.5628, 0.1852], ["O", 0.803, 0.3531, 0.9296], ["O", 0.7338, 0.6174, 0.2788], ["Ge", 0.318, 0.4907, 0.0494], ["O", 0.5856, 0.2899, 0.9226], ["O", 0.973, 0.8863, 0.5705], ["O", 0.845, 0.7599, 0.4259], ["Ge", 0.6317, 0.5151, 0.6104], ["Ge", 0.7737, 0.1395, 0.4005], ["Ge", 0.5226, 0.0701, 0.7787], ["Ge", 0.2988, 0.7316, 0.5906], ["O", 0.271, 0.5913, 0.5493], ["O", 0.0803, 0.318, 0.0946], ["O", 0.5184, 0.7156, 0.8844], ["Ge", 0.2767, 0.8849, 0.9759], ["O", 0.2177, 0.447, 0.9537], ["Ge", 0.4407, 0.2906, 0.9286], ["Ge", 0.9647, 0.923, 0.7083], ["O", 0.3057, 0.7945, 0.8574], ["O", 0.0712, 0.0971, 0.2895], ["O", 0.981, 0.8018, 0.782], ["O", 0.6505, 0.5259, 0.9413], ["O", 0.5439, 0.7113, 0.134], ["O", 0.4727, 0.9348, 0.7612], ["O", 0.1164, 0.7062, 0.1874], ["O", 0.9311, 0.1924, 0.8206], ["Ge", 0.8108, 0.8202, 0.0582], ["Ge", 0.9782, 0.9901, 0.2944], ["O", 0.0287, 0.5321, 0.0694], ["O", 0.8163, 0.8293, 0.201], ["O", 0.8543, 0.6299, 0.8602], ["O", 0.4134, 0.8598, 0.0273], ["O", 0.2893, 0.0185, 0.3599], ["Ta", 0.3622, 0.4628, 0.7001], ["O", 0.5027, 0.6124, 0.3323], ["Ge", 0.9802, 0.7937, 0.4625], ["O", 0.2394, 0.4967, 0.1754], ["Ge", 0.4331, 0.8024, 0.7925], ["O", 0.0387, 0.3006, 0.3131], ["O", 0.0931, 0.6392, 0.8883], ["O", 0.839, 0.9826, 0.7428], ["O", 0.7545, 0.218, 0.2817], ["O", 0.5494, 0.1186, 0.6435], ["O", 0.7038, 0.8075, 0.8062], ["O", 0.4242, 0.7368, 0.6621], ["Ge", 0.7428, 0.9416, 0.8425], ["O", 0.9869, 0.9478, 0.1554], ["O", 0.6823, 0.383, 0.5825], ["Ge", 0.1236, 0.5629, 0.5425], ["O", 0.086, 0.5529, 0.6808], ["Ge", 0.672, 0.3887, 0.9776], ["O", 0.6408, 0.4121, 0.3397], ["O", 0.0373, 0.8719, 0.3548], ["O", 0.8288, 0.2102, 0.5148], ["O", 0.2301, 0.9029, 0.1278], ["O", 0.4362, 0.4149, 0.0266], ["Ge", 0.9593, 0.4162, 0.3346], ["Ge", 0.9691, 0.711, 0.8909], ["Ge", 0.7311, 0.3545, 0.2414], ["Ge", 0.1647, 0.6431, 0.7657], ["O", 0.4693, 0.9523, 0.495], ["Ge", 0.7599, 0.7558, 0.3113], ["O", 0.4097, 0.3784, 0.8113], ["O", 0.857, 0.0272, 0.3614], ["O", 0.7985, 0.9395, 0.9787], ["O", 0.3332, 0.2342, 0.0105], ["O", 0.2811, 0.0139, 0.9154], ["O", 0.9469, 0.7676, 0.0247], ["O", 0.2938, 0.5774, 0.7783], ["Ge", 0.8974, 0.3329, 0.8257], ["O", 0.8852, 0.4293, 0.4604], ["O", 0.0679, 0.0216, 0.7303], ["Ge", 0.5274, 0.0842, 0.5073], ["O", 0.4398, 0.1813, 0.4408], ["O", 0.2061, 0.1956, 0.486]]}, "structure_after_r2scan": {"lattice_angstrom": [[12.332, 0.209, 0.106], [0.209, 12.113, 0.026], [0.106, 0.026, 12.003]], "sites_fractional": [["O", 0.1675, 0.1969, 0.8468], ["O", 0.6699, 0.5943, 0.5045], ["O", 0.1853, 0.7605, 0.6823], ["Ge", 0.1665, 0.3107, 0.5598], ["O", 0.0705, 0.2481, 0.6436], ["Ta", 0.1283, 0.2158, 0.2046], ["Ge", 0.4482, 0.7159, 0.0237], ["O", 0.6306, 0.8104, 0.322], ["O", 0.4383, 0.1628, 0.8474], ["O", 0.157, 0.1187, 0.0799], ["O", 0.0263, 0.5373, 0.3066], ["O", 0.7185, 0.7265, 0.0189], ["O", 0.6569, 0.0715, 0.4445], ["O", 0.0642, 0.6784, 0.4746], ["O", 0.01, 0.4048, 0.8694], ["Ge", 0.6459, 0.5522, 0.3687], ["Ge", 0.0637, 0.1584, 0.7605], ["Ta", 0.6975, 0.6583, 0.8732], ["O", 0.2753, 0.365, 0.6309], ["Ge", 0.0781, 0.4213, 0.992], ["O", 0.2815, 0.8289, 0.4873], ["Ge", 0.8215, 0.3472, 0.564], ["Ge", 0.2384, 0.1404, 0.961], ["Ge", 0.314, 0.1585, 0.3818], ["O", 0.8622, 0.4052, 0.2281], ["O", 0.6668, 0.589, 0.7335], ["O", 0.4072, 0.8202, 0.2941], ["O", 0.3381, 0.6301, 0.0265], ["Ge", 0.3695, 0.9059, 0.4051], ["O", 0.1307, 0.8499, 0.958], ["O", 0.6472, 0.0512, 0.8367], ["O", 0.1181, 0.4316, 0.4893], ["Ge", 0.5212, 0.7359, 0.2711], ["O", 0.2699, 0.2281, 0.2614], ["O", 0.4899, 0.498, 0.6215], ["O", 0.6633, 0.3649, 0.1235], ["Ta", 0.0867, 0.8443, 0.1085], ["O", 0.8774, 0.3807, 0.6912], ["Ge", 0.0985, 0.5647, 0.184], ["O", 0.7979, 0.3483, 0.9277], ["O", 0.7459, 0.6148, 0.2854], ["Ge", 0.3083, 0.4901, 0.0491], ["O", 0.5826, 0.2926, 0.9278], ["O", 0.977, 0.8919, 0.5649], ["O", 0.8466, 0.7658, 0.4273], ["Ge", 0.631, 0.5157, 0.6185], ["Ge", 0.7734, 0.1373, 0.4048], ["Ge", 0.52, 0.0697, 0.7761], ["Ge", 0.2983, 0.7348, 0.5936], ["O", 0.2728, 0.5957, 0.5478], ["O", 0.0776, 0.3173, 0.0929], ["O", 0.5188, 0.7151, 0.8867], ["Ge", 0.2744, 0.8849, 0.9793], ["O", 0.2118, 0.4482, 0.952], ["Ge", 0.4392, 0.2916, 0.9327], ["Ge", 0.9663, 0.9223, 0.7058], ["O", 0.3093, 0.7976, 0.858], ["O", 0.0683, 0.0995, 0.2879], ["O", 0.9761, 0.7947, 0.7728], ["O", 0.6501, 0.5282, 0.951], ["O", 0.5353, 0.6908, 0.1335], ["O", 0.4782, 0.933, 0.7598], ["O", 0.1042, 0.7074, 0.1816], ["O", 0.9368, 0.1921, 0.8209], ["Ge", 0.8082, 0.8238, 0.058], ["Ge", 0.9777, 0.9941, 0.2908], ["O", 0.0198, 0.5321, 0.0691], ["O", 0.8227, 0.8281, 0.2016], ["O", 0.851, 0.6273, 0.8629], ["O", 0.4059, 0.8527, 0.037], ["O", 0.2951, 0.019, 0.3551], ["Ta", 0.3632, 0.4634, 0.6996], ["O", 0.5161, 0.6091, 0.3422], ["Ge", 0.9808, 0.7968, 0.4576], ["O", 0.2284, 0.4981, 0.176], ["Ge", 0.4348, 0.8032, 0.7923], ["O", 0.049, 0.3059, 0.3169], ["O", 0.0895, 0.6403, 0.8907], ["O", 0.8406, 0.9824, 0.7423], ["O", 0.753, 0.2104, 0.2814], ["O", 0.531, 0.1222, 0.639], ["O", 0.7049, 0.8081, 0.8093], ["O", 0.4233, 0.737, 0.6615], ["Ge", 0.7419, 0.9427, 0.84], ["O", 0.9802, 0.9568, 0.1492], ["O", 0.6845, 0.3822, 0.5938], ["Ge", 0.1286, 0.5672, 0.5407], ["O", 0.0879, 0.5583, 0.6803], ["Ge", 0.6694, 0.3879, 0.9806], ["O", 0.6554, 0.4104, 0.3504], ["O", 0.0367, 0.8716, 0.3457], ["O", 0.8286, 0.2104, 0.5155], ["O", 0.2203, 0.9, 0.1304], ["O", 0.4277, 0.4131, 0.0319], ["Ge", 0.9576, 0.4156, 0.334], ["Ge", 0.9626, 0.7076, 0.8865], ["Ge", 0.7355, 0.3489, 0.243], ["Ge", 0.1631, 0.6442, 0.7672], ["O", 0.4747, 0.9493, 0.4883], ["Ge", 0.764, 0.7554, 0.312], ["O", 0.4104, 0.38, 0.8132], ["O", 0.8598, 0.0255, 0.3662], ["O", 0.7889, 0.9441, 0.9797], ["O", 0.3264, 0.2384, 0.0084], ["O", 0.2905, 0.0135, 0.9186], ["O", 0.9435, 0.7745, 0.0172], ["O", 0.2918, 0.5778, 0.7792], ["Ge", 0.8979, 0.3324, 0.8268], ["O", 0.8851, 0.4288, 0.4619], ["O", 0.0676, 0.0171, 0.7301], ["Ge", 0.5271, 0.0812, 0.5016], ["O", 0.4472, 0.1775, 0.4233], ["O", 0.2205, 0.2003, 0.4847]]}, "run_times": ["r²SCAN and HSE06 on the channel's crystal in our DFT code (4 atoms): 11 s on 16 vCPUs (Intel Xeon).", "melt, quench and vibrations of the glass with PET-MAD, 6 runs (113 atoms): 2,566 to 3,112 s each on 4 vCPUs (AMD EPYC).", "r²SCAN relaxation of the glass in our DFT code, 6 runs (113 atoms): 136 to 574 s each on 16 vCPUs (AMD EPYC, Intel Xeon).", "levels of the glass in our DFT code, once with HSE06 and twice with dielectric-dependent PBE0, 6 runs (113 atoms): 417 to 1,131 s each on 16 vCPUs (AMD EPYC, Intel Xeon).", "melt and quench of the insulator on the channel with PET-MAD, 10 runs (296 atoms): 985 to 4,367 s each on 16 vCPUs (AMD EPYC, Intel Xeon).", "r²SCAN relaxation of the stack in our DFT code, 10 runs (386 atoms): 603 to 1,067 s each on 16 vCPUs (Intel Xeon)."]}